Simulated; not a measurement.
{"formula": "Rh6B3As", "space_group": "P2_1/m", "property": "relaxed structure and formation energy", "method": {"name": "r²SCAN", "program": "dft", "known_error": "On alloys and other crystals with few anions or none in our tests, it missed measured formation enthalpies by 0.05 eV per atom and volumes by 1.5% on average. Its competing phases and elements may have used any of our builds. Put on one zero, their energies agreed within 0.13 meV per atom in nine of ten, but about one magnetic run in fifty ended in another state."}, "notes": ["The hull is built from a list of measured and predicted phases of these elements, in the same method. Most of those were relaxed by a learned potential and then loosely by DFT, which in a few left the potential's cell as it was.", "In our tests the cohesive energies of 22 transition metals missed by 0.4 eV per atom on average, and a compound carries its elements' errors in proportion.", "The states at the Fermi level are averaged over about 0.1 eV.", "A label such as Rh1 counts that element's sites, in the structure's order.", "Our list of phases has no other structure of this formula, so none was compared."], "values": {"formation_energy_eV_per_atom": -0.365, "energy_above_hull_meV_per_atom": 73, "cohesive_energy_eV_per_atom": 5.77, "band_gap_eV": 0.0, "states_at_fermi_level_per_eV_per_atom": 0.45, "unenhanced_sommerfeld_coefficient_mJ_per_K2_per_mol_of_atoms": 1.06, "density_g_per_cm3": 9.83, "volume_Å3_per_atom": 12.25, "magnetic_order": "none", "dimensions_of_bonding": 3, "is_polar": false, "nearest_neighbours_Å": {"Rh–B": 2.08, "Rh–As": 2.43}, "neighbours": {"Rh1": "4 B (3 at 2.11 and 1 at 2.14 Å) and 7 Rh (3 at 2.80, 2 at 2.86 and 2 at 3.13 Å) [RhB₄ tetrahedron, angles 96 to 126°]", "Rh2": "3 B (1 at 2.13 and 2 at 2.24 Å), 2 As at 2.43 Å and 7 Rh at 2.78 to 3.03 Å", "Rh3": "3 B (2 at 2.21 and 1 at 2.24 Å), 2 As at 2.52 Å and 8 Rh at 2.69 to 3.13 Å", "Rh4": "2 B at 2.26 Å, 3 As (1 at 2.46 and 2 at 2.59 Å) and 6 Rh at 2.73 to 2.95 Å", "Rh5": "4 B (1 at 2.08, 2 at 2.10 and 1 at 2.31 Å) and 6 Rh at 2.62 to 2.73 Å [RhB₄ tetrahedron, uneven bonds, angles 103 to 123°]", "Rh6": "3 B (2 at 2.08 and 1 at 2.16 Å) and 8 Rh at 2.66 to 3.03 Å [1 more B at 2.84 Å]", "B1 and B3": "6 Rh at 2.08 to 2.24 Å", "B2": "7 Rh at 2.10 to 2.31 Å", "As": "7 Rh at 2.43 to 2.59 Å"}, "lowest_mixture_of_other_formulas": [{"formula": "Rh4B3", "space_group": "R-3m", "share_of_atoms": 0.7, "formation_energy_eV_per_atom": -0.401, "structure_is_from": "OQMD"}, {"formula": "Rh2As", "space_group": "Fm-3m", "share_of_atoms": 0.3, "formation_energy_eV_per_atom": -0.525, "structure_is_from": "the Materials Project"}], "energy_above_that_mixture_meV_per_atom": 73}, "structure": {"cell": {"a": 8.673, "b": 3.289, "c": 9.072, "beta": 108.83}, "sites": [["Rh", "2e", 0.0538, 0.25, 0.3976], ["Rh", "2e", 0.105, 0.25, 0.9494], ["Rh", "2e", 0.2704, 0.25, 0.7028], ["Rh", "2e", 0.4448, 0.25, 0.1418], ["Rh", "2e", 0.5948, 0.25, 0.4568], ["Rh", "2e", 0.7828, 0.25, 0.7539], ["B", "2e", 0.0661, 0.25, 0.1691], ["B", "2e", 0.5197, 0.25, 0.6789], ["B", "2e", 0.8368, 0.25, 0.4619], ["As", "2e", 0.7009, 0.25, 0.0801]], "relaxed_in": "r²SCAN", "before_relaxation": {"source": "a calculated one from the Alexandria database", "space_group": "P2_1/m", "cell": {"a": 8.745, "b": 3.269, "c": 9.292, "beta": 109.26}, "sites": [["Rh", "2e", 0.0509, 0.25, 0.3948], ["Rh", "2e", 0.1101, 0.25, 0.9524], ["Rh", "2e", 0.2684, 0.25, 0.7001], ["Rh", "2e", 0.4412, 0.25, 0.1535], ["Rh", "2e", 0.5993, 0.25, 0.4618], ["Rh", "2e", 0.7877, 0.25, 0.7559], ["B", "2e", 0.0583, 0.25, 0.1663], ["B", "2e", 0.5214, 0.25, 0.6745], ["B", "2e", 0.8393, 0.25, 0.4624], ["As", "2e", 0.6911, 0.25, 0.0783]]}}, "notes_on_the_results": {"notes": ["DFT reaches this structure both by itself and after a learned potential has taken the relaxation's first steps. No distortion of lower symmetry was looked for, except any that an order of spins or orbitals brings, so the crystal may be unstable against one.", "Through their 2 As, Rh2 and Rh3 each share edges with 2 Rh, and corners with 8 Rh (Rh–As–Rh 72 to 157°). Through its 3 As, Rh4 shares edges with 4 Rh, and corners with 10 Rh (Rh–As–Rh 72 to 157°). That count leaves out B.", "The formation energy is relative to fcc Rh, α-rhombohedral B and black As (not its usual form).", "No lower state came from starting with parallel or opposed spins."]}, "run_times": {"relaxation_and_ground_state": ["The learned potential PET-MAD, first guess at the structure, which DFT may not use (20 atoms): 17 s on 4 vCPUs (AMD EPYC).", "r²SCAN single point, 2 runs (20 atoms, 48 k-points, spin-polarised): 48 to 50 s each on 4 vCPUs (Intel Xeon).", "r²SCAN single point, 13 runs (20 atoms): from 4 s (140 k-points, light settings) to 54 s (140 k-points, spin-polarised, light settings) on 16 vCPUs, summing to 3.8 min.", "r²SCAN relaxation, 2 runs (20 atoms): 8 s (60 k-points, 7 steps) and 52 s (168 k-points, 8 steps) on 16 vCPUs.", "r²SCAN single point with band energies (20 atoms, 180 k-points, bands at 272 k-points): 61 s on 16 vCPUs (Intel Xeon).", "Together these used 1.7 vCPU-hours."]}}